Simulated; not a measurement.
{"formula": "ScCo2Zn10", "space_group": "Cmcm", "property": "magnetic ground state among collinear orders", "method": {"name": "r²SCAN", "program": "dft", "known_error": "On metals of V to Ni other than oxides and halides in our tests, it told rightly whether a magnet has a net moment or is an antiferromagnet in 82 of 96, made strong magnets' net moments 14% too large on average, and gave moments to 13 of 22 that have no magnetic order. Its competing phases and elements may have used any of our builds. Put on one zero, their energies agreed within 0.13 meV per atom in nine of ten, but about one magnetic run in fifty ended in another state."}, "notes": ["The moments are spins alone, and a site's is that within a sphere whose radius is about 0.4 of its atom's shortest bond.", "r²SCAN puts the magnetic metals Cr, Fe and Co too low in energy beside many of their compounds, so one that has been made can seem unstable, most of all where that element is among its competing phases.", "Plain r²SCAN's moments in the antiferromagnetic metals that we tested were about right where the measured ones are large, but 1 to 2 μB too high where those are about 2 μB or less. Plain r²SCAN also gives moments, small or large, to many metals that have no magnetic order."], "caution": "Some of these results are doubtful; see the notes after them.", "structure": {"cell": {"a": 8.516, "b": 10.147, "c": 8.481}, "sites": [["Sc", "4c", 0, 0.1377, 0.25], ["Co", "8d", 0.25, 0.25, 0], ["Zn", "8e", 0.2291, 0, 0], ["Zn", "8f", 0, 0.1425, 0.5956], ["Zn", "8f", 0, 0.3725, 0.0379], ["Zn", "8g", 0.1566, 0.6297, 0.25], ["Zn", "8g", 0.2285, 0.3694, 0.25]], "relaxed_in": "r²SCAN", "starting_structure": "a calculated one from the Alexandria database"}, "values": {"magnetic_order": "antiferromagnetic", "kind_of_order_is_decided_in_this_method": true, "net_moment_μB_per_formula_unit": 0.0, "site_moments_μB": {"Co": [1.29, -1.29]}, "list_of_orders": [{"order": "the ground state's order (spins opposed in all of the Co–Co pairs at 4.25 Å and none at 5.06 Å)", "energy_meV_per_magnetic_atom": -39}, {"order": "spins opposed in 3/4 of the Co–Co pairs at 4.25 Å and none at 5.06 Å", "energy_meV_per_magnetic_atom": -24}, {"order": "spins opposed in all of the Co–Co pairs at 4.25 Å and all at 5.06 Å", "energy_meV_per_magnetic_atom": -16.9}, {"order": "spins opposed in half of the Co–Co pairs at 4.25 Å and half at 5.06 Å", "energy_meV_per_magnetic_atom": -12.4}, {"order": "parallel spins (1.0 μB on Co)", "energy_meV_per_magnetic_atom": 0}]}, "ground_state": {"method": "r²SCAN", "program": "dft", "energy_above_hull_meV_per_atom": 33}, "notes_on_the_results": {"notes": ["By their coarse meshes of k-points, the list's energies can be several meV off.", "Spins are opposed in all of the Co–Co pairs at 4.24 Å and in all at 4.26 Å. The spins form alternating (101) layers, 3.0 Å apart.", "This is the lowest state found from 14 collinear starts. The list's distances and energies, per Co, are from rougher runs with fewer k-points, on the structure relaxed from parallel spins. With the two compared states relaxed and with the full k-points, this state lies 39 meV per Co below parallel spins. The list leaves out further states, from −7.6 up."]}}